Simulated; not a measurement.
{"formula": "CrNi2Ir", "space_group": "I-4m2", "property": "surface energy and work function", "of": {"face": "(0 0 1)", "terminations": ["NiIr, with CrNi at 1.82 Å beneath it as cut", "CrNi, with NiIr at 1.82 Å beneath it as cut"]}, "method": {"name": "r²SCAN on a slab", "program": "dft", "known_error": "In our r²SCAN tests on four faces of Fe and Ni, work functions were 0.25 to 1.0 eV too low, and Fe's mean surface energy matched measurement; other magnets' are untested."}, "notes": ["The slab was started in the crystal's magnetic order, and no other was tried at the face.", "The surface stress is rough: in our test on one face of a metal, it went from 0.8 to 1.9 N/m with the mesh and the thickness.", "The moments are sizes, for each element's outermost atoms, however deep those lie. Each is within a sphere whose radius is about 0.4 of its atom's shortest bond, so a change in that bond at the face changes the value by that alone.", "The cut breaks 15.3 Cr–Ir (2.57 Å), 15.3 Cr–Ni (2.57 Å), 15.3 Ni–Ir (2.57 Å) and 15.3 Ni–Ni (2.57 Å) bonds per nm², for the two new faces together.", "The slab's two sides differ, so its energy and stress are their means, and any pair of numbers is in the order of the terminations.", "The slab is bare and stoichiometric. A learned potential (PET-OMat) chose its cut and starting positions, from which r²SCAN relaxed it, with its middle held. A reconstruction may have been missed, and no other thickness was tried.", "The values leave out spin–orbit coupling.", "The remaining notes are on the crystal's structure and ground state.", "r²SCAN puts the magnetic metals Cr, Fe and Co too low in energy beside many of their compounds, so one that has been made can seem unstable, most of all where that element is among its competing phases.", "r²SCAN can give a metal moments that are too large, or that the real one lacks, and can choose the wrong order."], "values": {"mean_surface_energy_J_per_m2": 2.75, "work_function_eV": [5.08, 4.58], "mean_tensile_surface_stress_averaged_over_directions_N_per_m": 1.8, "outer_atoms_move_out_from_slab_middle_A": [{"Ni": -0.09, "Ir": -0.08}, {"Cr": 0.05, "Ni": -0.09}], "moment_within_spheres_of_topmost_atoms_μB": [{"Cr": 2.11, "Ni": 0.0}, {"Cr": 3.28, "Ni": 0.44}], "their_moment_within_spheres_in_the_crystal_μB": [{"Cr": 2.25, "Ni": 0.0}, {"Cr": 2.25, "Ni": 0.5}]}, "structure": {"cell": {"a": 3.621, "c": 7.285}, "sites": [["Cr", "2a", 0, 0, 0], ["Ni", "2b", 0, 0, 0.5], ["Ni", "2c", 0, 0.5, 0.25], ["Ir", "2d", 0, 0.5, 0.75]], "relaxed_in": "r²SCAN", "starting_structure": "a calculated one from the Alexandria database", "slab": {"atoms": 24, "thickness_A": 10.9, "surface_cell": {"a": 5.12, "b": 5.12, "gamma": 90.0}}}, "ground_state": {"method": "r²SCAN", "program": "dft", "energy_above_hull_meV_per_atom": 42, "magnetic_order": "antiferromagnetic"}, "run_times": {"this_property": ["The learned potential PET-OMat, first guess at the structure, which DFT may not use (8 atoms): 8 s on 4 vCPUs (AMD EPYC).", "The learned potential PET-OMat, screening and relaxations of candidate slabs, 3 runs (at most 96 atoms): from 19 s (1 face) to 2.3 min (13 faces) on 16 vCPUs, summing to 3.5 min.", "r²SCAN relaxation in a fixed cell, 4 runs (spin-polarised, cell with vacuum, 5 steps): from 2.2 min (24 atoms, 72 k-points) to 3.9 min (32 atoms, 54 k-points) on 16 vCPUs, summing to 13 min.", "r²SCAN single point, 7 runs (spin-polarised): from 38 s (8 atoms, 2,178 k-points) to 3.4 min (32 atoms, 104 k-points, cell with vacuum) on 16 vCPUs (AMD EPYC), summing to 14 min.", "Together these used 8.2 vCPU-hours.", "These runs were for 4 cuts of its faces together."]}}